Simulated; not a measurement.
{"formula": "Na2Ag3Cd", "space_group": "R-3m", "property": "relaxed structure and formation energy", "method": {"name": "r²SCAN", "program": "dft", "known_error": "On alloys and other crystals with few anions or none in our tests, it missed measured formation enthalpies by 0.05 eV per atom and volumes by 1.5% on average. Its competing phases and elements may have used any of our builds. Put on one zero, their energies agreed within 0.13 meV per atom in nine of ten, but about one magnetic run in fifty ended in another state."}, "notes": ["A learned potential took the relaxation's first steps, and DFT finished it. No distortion of lower symmetry was looked for, except any that an order of spins or orbitals brings, so the crystal may be unstable against one.", "The hull is built from a list of measured and predicted phases of these elements, in the same method. Most of those were relaxed by a learned potential and then loosely by DFT, which in a few left the potential's cell as it was.", "In our tests the cohesive energies of 22 transition metals missed by 0.4 eV per atom on average, and a compound carries its elements' errors in proportion.", "The states at the Fermi level are averaged over about 0.1 eV.", "The formation energy is relative to bcc Na, fcc Ag and hcp Cd.", "Our list of phases has no other structure of this formula, so none was compared."], "structure": {"cell": {"a": 5.681, "c": 13.826}, "sites": [["Na", "6c", 0, 0, 0.3772], ["Ag", "9d", 0.5, 0, 0.5], ["Cd", "3a", 0, 0, 0]], "relaxed_in": "r²SCAN", "before_relaxation": {"source": "a calculated one from the Alexandria database", "space_group": "C2/m", "cell": {"a": 9.863, "b": 5.753, "c": 5.714, "beta": 124.48}, "sites": [["Na", "4i", 0.3778, 0, 0.6325], ["Ag", "2a", 0, 0, 0], ["Ag", "4e", 0.25, 0.25, 0], ["Cd", "2c", 0, 0, 0.5]]}}, "values": {"formation_energy_eV_per_atom": -0.104, "energy_above_hull_meV_per_atom": 0, "cohesive_energy_eV_per_atom": 2.08, "band_gap_eV": 0.0, "states_at_fermi_level_per_eV_per_atom": 0.27, "unenhanced_sommerfeld_coefficient_mJ_per_K2_per_mol_of_atoms": 0.62, "density_g_per_cm3": 6.21, "volume_Å3_per_atom": 21.47, "magnetic_order": "none", "dimensions_of_bonding": 3, "is_polar": false, "nearest_neighbours_Å": {"Ag–Cd": 2.83, "Na–Ag": 3.31}, "neighbours": {"Na": "9 Ag (6 at 3.31 and 3 at 3.34 Å), 3 Cd at 3.34 Å and 4 Na (1 at 3.40 and 3 at 3.50 Å)", "Ag": "2 Cd at 2.83 Å, 4 Ag at 2.84 Å and 6 Na (4 at 3.31 and 2 at 3.34 Å) [icosahedron]", "Cd": "6 Ag at 2.83 Å and 6 Na at 3.34 Å [icosahedron]"}, "lowest_mixture_of_other_formulas": [{"formula": "NaAg2", "space_group": "Fd-3m", "share_of_atoms": 0.5, "formation_energy_eV_per_atom": -0.074, "structure_is_from": "the Materials Project"}, {"formula": "NaAgCd", "space_group": "Imma", "share_of_atoms": 0.5, "formation_energy_eV_per_atom": -0.119, "structure_is_from": "Alexandria"}], "energy_above_that_mixture_meV_per_atom": -7}, "notes_on_the_results": {"notes": ["The crystal's relaxation began in space group C2/m with 6 atoms in the primitive cell, and ended within 0.03 Å of the higher symmetry of space group R-3m.", "The relaxed crystal is itself among the listed phases, one from Alexandria.", "No lower state came from starting with parallel spins."]}, "run_times": {"relaxation_and_ground_state": ["The learned potential PET-MAD, first guess at the structure, which DFT may not use (6 atoms): 17 s on 4 vCPUs (AMD EPYC).", "r²SCAN single point, 4 runs (6 atoms): from 7 s (4×4×4 k-mesh, spin-polarised) to 20 s (252 k-points, spin-polarised, light settings) on 4 vCPUs (Intel Xeon), summing to 51 s.", "r²SCAN relaxation, 2 runs (6 atoms): 13 s (300 k-points, 5 steps) and 16 s (700 k-points, 4 steps) on 16 vCPUs (Intel Xeon).", "r²SCAN single point with band energies (6 atoms, 7×7×7 k-mesh, bands at 418 k-points): 6 s on 16 vCPUs (AMD EPYC).", "Together these used 14 vCPU-minutes."]}}